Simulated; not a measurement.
{"formula": "MgCo2Ga", "space_group": "P4/mmm", "property": "Bader charges", "method": {"name": "r²SCAN, with Bader's analysis of the density", "program": "our DFT code", "known_error": "In our tests on over 100 crystals, our DFT code's and VASP's mean charges of an element differed by 0.01 e in the median, and by about 0.3 e at most, in perchlorates, where our DFT code's match a calculation with all the electrons."}, "notes": ["A Bader charge is not an oxidation state: in a salt it's usually smaller, and in an alloy it also counts how the atoms share the space.", "Our own script averages the atoms' charges, and gives any maximum of the density on a bond between two like atoms of a non-metal or metalloid to those atoms.", "Electrons between the atoms, as in an electride, count as an atom's unless the density has a maximum there.", "The remaining notes are on the crystal's structure and ground state.", "r²SCAN puts the magnetic metals Cr, Fe and Co too low in energy beside many of their compounds, so one that has been made can seem unstable, most of all where that element is among its competing phases.", "r²SCAN can give a metal moments that are too large, or that the real one lacks, and can choose the wrong order."], "caution": "The crystal's structure or ground state is in some doubt; see the notes after the results.", "structure": {"cell": {"a": 4.076, "c": 3.089}, "sites": [["Mg", "1a", 0, 0, 0], ["Co", "2e", 0, 0.5, 0.5], ["Ga", "1c", 0.5, 0.5, 0]], "relaxed_in": "r²SCAN", "starting_structure": "a calculated one from the Alexandria database"}, "values": {"mean_charges_e": {"Mg": 1.58, "Co": -0.71, "Ga": -0.15}, "mean_basin_volumes_Å3": {"Mg": 4.9, "Co": 15.9, "Ga": 14.7}}, "ground_state": {"method": "r²SCAN", "program": "our DFT code", "energy_above_hull_meV_per_atom": 165, "magnetic_order": "antiferromagnetic", "kind_of_order_is_decided_in_this_method": false}, "notes_on_the_results": {"notes": ["The remaining notes are on the crystal's structure and ground state.", "Another structure of this formula, one built by analogy with a form of MgNi₂Ga, in space group Fm-3m, lies 13 meV per atom below the crystal.", "The magnetic order is undecided, since a last start reached a state below the one that is given, and no other orders were tried there.", "Relaxed from the opposed order's symmetrised structure and larger moments, the crystal reaches a state with parallel spins that lies 13.5 meV per Co below the state that is given."]}, "run_times": {"this_property": ["Our DFT code, r²SCAN single point with Bader charges (4 atoms, 3,840 k-points, spin-polarised): 53 s on 16 vCPUs (Intel Xeon)."]}}